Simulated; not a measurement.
{"formula": "RbLaF4", "space_group": "P4/mmm", "property": "electric field gradients and quadrupole couplings", "method": {"name": "r²SCAN", "program": "dft", "known_error": "In our tests on 74 crystals, 83 quadrupole couplings of various elements lay typically 10% from the measured ones, and within 25% four times in five, though small ones can be far off."}, "notes": ["The gradients are for atoms at rest. Vzz is the tensor's principal value of largest size. A coupling is the size of eQVzz/h, for the isotope's tabulated quadrupole moment Q (Stone, IAEA, INDC(NDS)-0833, 2021).", "The remaining notes are on the crystal's structure and ground state.", "The gap of a halide in r²SCAN is typically 25 to 35% too narrow, by our tests."], "caution": "Some of these results are doubtful; see the notes after them.", "structure": {"cell": {"a": 4.097, "c": 6.542}, "sites": [["Rb", "1a", 0, 0, 0], ["La", "1d", 0.5, 0.5, 0.5], ["F", "4i", 0, 0.5, 0.2962]], "relaxed_in": "r²SCAN", "starting_structure": "a calculated one from the Alexandria database"}, "values": {"sites": {"Rb": {"Vzz_1e21_V_per_m2": -7.48, "asymmetry": 0.0, "isotope": "87Rb", "quadrupole_coupling_size_MHz": 24.2, "highest_NQR_line_MHz": 12.1}, "La": {"Vzz_1e21_V_per_m2": 6.86, "asymmetry": 0.0, "Vzz_axis": "along c", "isotope": "139La", "quadrupole_coupling_size_MHz": 34.2, "highest_NQR_line_MHz": 7.32}, "F": {"Vzz_1e21_V_per_m2": 2.15, "asymmetry": 1.0}}}, "ground_state": {"method": "r²SCAN", "program": "dft", "energy_above_hull_meV_per_atom": 24, "magnetic_order": "none"}, "notes_on_the_results": {"notes": ["Where the asymmetry is near 1, Vzz's sign and axis say little.", "The remaining notes are on the crystal's structure and ground state.", "The crystal lies 24 meV per atom above another structure of this formula, a measured one (COD 4328355) in space group Pnma."]}, "run_times": {"this_property": ["r²SCAN single point with electric field gradients (6 atoms, 384 k-points): 6 s on 4 vCPUs (Intel Xeon)."]}}